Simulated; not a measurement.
{"formula": "CaMgSe2", "space_group": "P4/mmm", "property": "effective masses", "method": {"name": "r²SCAN without spin–orbit coupling or phonons, as the bare bands' conductivity masses, averaged over each edge's carriers at 300 K", "program": "The DFT code and BoltzTraP2 26.3.1", "known_error": "In our tests against HSE06 with spin–orbit coupling, r²SCAN's mean masses were 8% off for the electrons of 12 semiconductors and 13% off for the holes of nine, which were mostly too light."}, "notes": ["A carrier's mass is the harmonic mean over directions.", "The distance to the next band is the least at one k-point, among the states within 0.1 eV of the edge.", "Spin–orbit coupling splits a degenerate valence top, and can make the holes' density-of-states mass lighter.", "The remaining notes are on the crystal's structure and ground state.", "The gap in r²SCAN is typically 20 to 30% too narrow, by our tests."], "values": {"electron_mass_mₑ": 0.31, "electron_masses_by_direction_mₑ": {"in the ab plane": 0.34, "along c": 0.26}, "electron_density_of_states_mass_mₑ": 0.3, "effective_density_of_conduction_states_at_300_K_per_cm3": 4.2e+18, "conduction_bottom_at": "M", "distance_to_the_next_conduction_band_eV": 1.12, "hole_mass_mₑ": 0.86, "hole_masses_by_direction_mₑ": {"in the ab plane": 0.82, "along c": 0.93}, "hole_density_of_states_mass_mₑ": 1.5, "effective_density_of_valence_states_at_300_K_per_cm3": 4.4e+19, "valence_top_at": "Γ", "distance_to_the_next_valence_band_eV": 0.0}, "structure": {"cell": {"a": 4.052, "c": 5.735}, "sites": [["Ca", "1a", 0, 0, 0], ["Mg", "1d", 0.5, 0.5, 0.5], ["Se", "1b", 0, 0, 0.5], ["Se", "1c", 0.5, 0.5, 0]], "relaxed_in": "r²SCAN", "starting_structure": "a calculated one from the Alexandria database"}, "ground_state": {"method": "r²SCAN", "program": "dft", "energy_above_hull_meV_per_atom": 71, "magnetic_order": "none"}, "notes_on_the_results": {"notes": ["Two bands meet at the valence top, to within 5 meV."]}, "run_times": {"this_property": ["r²SCAN single point with band energies, 6 runs (4 atoms, 96 k-points): from 5 s (bands at 109 k-points) to 9 s (bands at 320 k-points) on 4 vCPUs (AMD EPYC), summing to 41 s.", "BoltzTraP2, band interpolation and Boltzmann transport (4 atoms, 4 bands, 333 irreducible k-points): 15 s on 4 vCPUs (AMD EPYC).", "Together these used 3.7 vCPU-minutes."]}}